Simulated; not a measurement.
{"formula": "BaLaMgNbO6", "space_group": "F-43m", "property": "phonon spectrum", "method": {"name": "harmonic phonons by finite displacements in r²SCAN", "program": "Our DFT code for the forces and phonopy 4.13 for the interpolation, with our own scripts for the force constants and sums", "known_error": "In our tests of r²SCAN, 11 of 136 crystals with a measured structure had an imaginary mode, and in 7 crystals whose lowest mode was at 20i to 73i cm⁻¹, VASP's lay within 9 cm⁻¹ of it."}, "notes": ["The force constants are from frozen waves at 8 distinct wavevectors, on a superlattice that is at least 22 Å across.", "The LO–TO splitting is from Born charges and ε∞ found by perturbation theory in our DFT code with r²SCAN.", "The zone's boundary is listed only where a wave doubles the cell.", "The dispersion's lines are in the reciprocal axes of the conventional cell, and run from Γ up to the wave that doubles the primitive cell. At ζ = 0 the longitudinal modes have their shift for that direction.", "A negative frequency is an imaginary one.", "The remaining notes are on the crystal's structure and ground state.", "In a wide-gap oxide of Ti, V, Nb, Ta, Mo or W, the gap in r²SCAN is typically 0 to 15% below the measured edge of absorption, by our tests."], "caution": "Some of these results are doubtful; see the notes after them.", "values": {"has_imaginary_modes": true, "most_imaginary_frequency_cm-1": -200, "most_imaginary_at": "Γ", "highest_frequency_cm-1": 806, "optical_frequencies_at_gamma_cm-1": [-200, -200, -200, -91, -91, -91, 146, 146, 146, 241, 241, 241, 288, 288, 288, 389, 389, 389, 411, 411, 411, 574, 574, 611, 611, 611, 806], "frequencies_at_zone_boundary_cm-1": {"L": [-165, -95, -95, -72, -72, 66, 114, 114, 129, 143, 143, 214, 225, 281, 281, 335, 337, 337, 358, 358, 392, 392, 431, 478, 543, 543, 629, 629, 742, 796], "X": [-165, -90, -90, 74, 95, 95, 116, 116, 160, 169, 169, 188, 280, 283, 283, 291, 291, 304, 351, 351, 419, 419, 447, 479, 581, 603, 603, 622, 710, 782]}, "dispersion_cm-1": {"(ζ, 0, 0)": {"ζ = 0": [-200, -200, -200, -91, -91, 0, 0, 0, 91, 146, 146, 176, 241, 241, 241, 288, 288, 377, 389, 389, 406, 411, 411, 462, 574, 574, 611, 611, 723, 806], "ζ = 1/2": [-182, -130, -130, -71, -71, 82, 82, 85, 118, 142, 142, 202, 262, 265, 265, 292, 292, 330, 372, 372, 415, 415, 426, 465, 577, 596, 607, 607, 719, 798], "ζ = 1": [-165, -90, -90, 74, 95, 95, 116, 116, 160, 169, 169, 188, 280, 283, 283, 291, 291, 304, 351, 351, 419, 419, 447, 479, 581, 603, 603, 622, 710, 782]}, "(ζ, ζ, 0)": {"ζ = 0": [-200, -200, -200, -91, -91, 0, 0, 0, 91, 146, 146, 176, 241, 241, 241, 288, 288, 377, 389, 389, 406, 411, 411, 462, 574, 574, 611, 611, 723, 806], "ζ = 1/2": [-160, -97, -90, -63, -49, 86, 95, 102, 139, 152, 152, 201, 238, 277, 285, 302, 312, 350, 367, 378, 385, 388, 446, 471, 543, 589, 608, 629, 732, 794], "ζ = 1": [-165, -90, -90, 74, 95, 95, 116, 116, 160, 169, 169, 188, 280, 283, 283, 291, 291, 304, 351, 351, 419, 419, 447, 479, 581, 603, 603, 622, 710, 782]}, "(ζ, ζ, ζ)": {"ζ = 0": [-200, -200, -200, -91, -91, 0, 0, 0, 91, 146, 146, 176, 241, 241, 241, 288, 288, 377, 389, 389, 406, 411, 411, 462, 574, 574, 611, 611, 723, 806], "ζ = 1/4": [-184, -152, -152, -84, -84, 69, 69, 76, 110, 146, 146, 181, 234, 266, 266, 305, 305, 359, 376, 376, 404, 404, 420, 470, 557, 557, 622, 622, 732, 802], "ζ = 1/2": [-165, -95, -95, -72, -72, 66, 114, 114, 129, 143, 143, 214, 225, 281, 281, 335, 337, 337, 358, 358, 392, 392, 431, 478, 543, 543, 629, 629, 742, 796]}}, "density_of_states": {"bin_width_cm-1": 50, "percent_of_modes": [1, 6, 12, 6, 4, 9, 7, 11, 5, 4, 1, 5, 7, 0, 3, 3, 0], "percent_imaginary": 14.2}, "mean_frequency_cm-1": null, "zero_point_energy_meV_per_atom": null, "vibrational_entropy_J_per_K_mol_atoms": null, "isochoric_heat_capacity_J_per_K_mol_atoms": null}, "structure": {"cell": {"a": 8.046}, "sites": [["Ba", "4a", 0, 0, 0], ["La", "4b", 0.5, 0.5, 0.5], ["Mg", "4c", 0.25, 0.25, 0.25], ["Nb", "4d", 0.75, 0.75, 0.75], ["O", "24g", 0.5042, 0.25, 0.25]], "relaxed_in": "r²SCAN", "starting_structure": "a calculated one from the Alexandria database"}, "ground_state": {"method": "r²SCAN", "program": "our DFT code", "energy_above_hull_meV_per_atom": 61, "magnetic_order": "none"}, "repeats": [{"of": "harmonic phonons", "report": ["Where the record gives no value, any figure that this repeat has for it isn't a value either.", "VASP repeated the harmonic phonons with r²SCAN, on our DFT code's structure, at all its wavevectors. The Born charges and ε∞ are our DFT code's.", "Stability of the harmonic phonons in r²SCAN: there are imaginary modes at 8 of the 8 wavevectors that were calculated. The lowest mode is 200i cm⁻¹ at Γ. It has 100% of its kinetic energy on O. O moves furthest. So the crystal would distort at 0 K, unless zero-point motion prevents it. Heat can make such a structure stable, which harmonic phonons can't show.", "At Γ the optical modes are at 200i (×3), 92i (×3), 146 (×3), 242 (×3), 289 (×3), 389 (×3), 411 (×3), 573 (×2), 613 (×3) and 806 cm⁻¹. That is without the field of a longitudinal wave, which raises no mode above the highest. No mode elsewhere is higher.", "On the zone's boundary, where a wave doubles the cell, the lowest mode at each point is 165i cm⁻¹ at L and 165i cm⁻¹ at X.", "The following don't count as values, since they need every mode to be real. With every imaginary mode, which is 14.3% of all, taken as a real one of the same size, the sums over the zone give a mean frequency of 317 cm⁻¹, a zero-point energy of 59.0 meV per atom, and at 298 K an entropy of 23.6 and a heat capacity of 19.9 J/(K·mol of atoms). The lowest gap in the spectrum runs from 214 to 226 cm⁻¹.", "For this check both codes moved the atoms by about 0.025 Å, and not the first run's 0.003, so our test by energy that the electrons kept their state is looser. VASP's energy at rest isn't tested, since the codes' energies can't be compared.", "VASP repeated the forces on our DFT code's structure. VASP finds a mode of 200i cm⁻¹ at Γ, so it gives no value that needs every mode to be real."], "run_times": {"this_calculation": ["Our DFT code, r²SCAN single point, 19 runs: from 14 s (10 atoms, 4×4×4 k-mesh) to 31 s (20 atoms, 32 k-points) on 4 vCPUs (Intel Xeon), summing to 7.6 min.", "Our DFT code, r²SCAN single point, 44 runs (40 atoms, 16 k-points): 9 to 46 s each on 16 vCPUs, summing to 16 min.", "phonopy, phonon spectrum and thermal properties from given force constants (10 atoms): 2 s on 4 vCPUs (AMD EPYC)."]}}], "notes_on_the_results": {"notes": ["There are imaginary modes at 8 of the 8 wavevectors that were calculated. The lowest calculated mode is 200i cm⁻¹ at Γ. It has 100% of its kinetic energy on O. O moves furthest. So the crystal would distort at 0 K, unless zero-point motion prevents it. Heat can make such a structure stable, which harmonic phonons can't show.", "The optical frequencies at Γ are without the shift of the longitudinal modes, which takes none above the highest.", "The sums over the modes don't count as values, since they need every mode to be real. With every imaginary mode, which is 14.2% of all, taken as a real one of the same size, the sums over the zone give a mean frequency of 317 cm⁻¹, a zero-point energy of 59.0 meV per atom, and at 298 K an entropy of 23.6 and a heat capacity of 19.9 J/(K·mol of atoms). The lowest gap in the spectrum runs from 214 to 225 cm⁻¹."]}, "run_times": {"this_property": ["Our DFT code, r²SCAN single point, 20 runs: from 10 s (10 atoms, 4×4×4 k-mesh) to 30 s (20 atoms, 32 k-points) on 4 vCPUs (Intel Xeon), summing to 7.7 min.", "Our DFT code, r²SCAN single point, 44 runs (40 atoms, 16 k-points): 8 to 39 s each on 16 vCPUs, summing to 15 min.", "Our DFT code, r²SCAN DFPT permittivity and Born charges with their ground state (10 atoms, 4×4×4 k-mesh, further k-points of its own for the field's response): 18 s on 4 vCPUs (Intel Xeon).", "phonopy, phonon spectrum and thermal properties from given force constants (10 atoms): 3 s on 4 vCPUs (AMD EPYC).", "phonopy, phonon density of states from given force constants (10 atoms): 3 s on 4 vCPUs (AMD EPYC).", "phonopy, phonon dispersion from given force constants (10 atoms): 3 s on 4 vCPUs (AMD EPYC).", "Together these used 4.5 vCPU-hours."]}}